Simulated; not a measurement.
{"formula": "Ba2P2S6", "space_group": "P2_1/c", "property": "point defect", "of": {"defect": "S vacancy", "site": ["S", "4e", 0.3136, 0.5265, 0.2508]}, "method": {"name": "r²SCAN+rVV10 supercell at one k-point, searched from several starting structures in PBEsol, corrected for its size, and set against HSE06's band edges", "program": "VASP 6.6.1, with our DFT code for the band edges and the permittivity, and pydefect 0.10.1 for the correction", "known_error": "Seven anion vacancies' levels were 0.6 eV from measured ones on average; formation energies were 0.5 eV off for Schottky and Frenkel pairs, nearly all in halides, and a like calculation of neutral oxygen vacancies was 0.8 eV off."}, "notes": ["The remaining notes are on the crystal's structure and ground state.", "The gap in r²SCAN+rVV10 is typically 20 to 30% too narrow, by our tests."], "caution": "Some of these results are doubtful; see the notes after them.", "structure": {"cell": {"a": 6.738, "b": 7.568, "c": 11.951, "beta": 123.17}, "sites": [["Ba", "4e", 0.2103, 0.0932, 0.2497], ["P", "4e", 0.1067, 0.6154, 0.061], ["S", "4e", 0.1369, 0.2054, 0.9622], ["S", "4e", 0.283, 0.7023, 0.9784], ["S", "4e", 0.3136, 0.5265, 0.2508]], "relaxed_in": "r²SCAN+rVV10", "starting_structure": "a measured one from the Crystallography Open Database"}, "values": {"host_band_gap_eV": 4.3, "stable_charges": [2, 1, 0], "further_charges_may_be_stable": true, "transition_levels": [{"charges": "+2/+1", "above_valence_band_eV": 0.35, "below_conduction_band_eV": 3.95}, {"charges": "+1/0", "above_valence_band_eV": 0.86, "below_conduction_band_eV": 3.44}], "formation_energy_with_fermi_level_at_valence_band_top_eV": {"+2": -0.63, "+1": -0.28, "0": 0.58}, "formation_energy_with_fermi_level_in_mid_gap_eV": 0.58, "growth_for_these_energies": {"favours_the_defect": "most", "chemical_potentials_from_elements_at_0_K_eV": {"S": -1.06}, "in_equilibrium_with": ["elemental P", "solid BaS from the Materials Project"]}, "opposite_growth": {"chemical_potentials_from_elements_at_0_K_eV": {"S": 0.0}, "in_equilibrium_with": ["elemental S"], "adds_to_formation_energy_eV": 1.06}, "unpaired_electrons": {"+2": 0, "+1": 1, "0": 0}}, "ground_state": {"method": "r²SCAN+rVV10", "program": "our DFT code", "energy_above_hull_meV_per_atom": 0, "magnetic_order": "none"}, "notes_on_the_results": {"notes": ["Charges from +2 to −2 were calculated, in a supercell of 60 atoms whose images lie 10.1 Å apart. There, at one mean-value k-point, away from Γ, VASP relaxed twelve defect structures with PBEsol, and then, with r²SCAN+rVV10, the best at each charge that the defect held. A relaxation stops, often at its first step in the second functional, once it is predicted to gain under 4 meV more in the first or 8 meV in the second, and that gain is counted. One that runs out of steps may have up to 50 meV left. The size correction (after Kumagai and Oba) uses a static permittivity of 8.2 to 9.1 by axis. Of three sites it is on the one that is lowest at a charge of 0, by 0.06 and 0.10 eV in PBEsol. Its other charges were started only there, and on another site its levels may differ.", "Aligned by the mean electrostatic potential, HSE06's valence-band top lies 0.43 eV below r²SCAN+rVV10's, and its conduction-band bottom 0.29 eV above r²SCAN+rVV10's, whose gap is 3.57 eV with the supercell's settings. Unless it is said below, a deep level stays put while those edges move, so its depth changes by that edge's shift.", "At a charge of 0, its nearest P (at first 2.02 Å away) moves about 0.25 Å inwards. At a charge of +1, with one unpaired electron and 76% of the atoms' spin on one P and two S, its nearest P (at first 2.02 Å away) moves about 0.05 Å outwards. At a charge of +2, its nearest P (at first 2.02 Å away) moves about 0.55 Å outwards. At a charge of −2, one S atom nearby moves 1.8 Å, to lie between two empty sites, and then has 1 P at 2.21 Å.", "The following capture's numbers are only for information, and aren't settled, since the energy of one of its two charges isn't. At a charge of −2 the defect can capture a hole from the valence-band top, which frees 3.28 eV. The atoms then rearrange, by 13.2 amu^½ Å in mass-weighted distance, and give 0.93 eV to phonons, so the emission peaks at 2.35 eV. Of that relaxation, 0.11 eV is the correction for the cell's size, mostly for the ions' polarisation beyond it. The motion and its forces are only those within the cell. An atom moves by 1.5 Å or more, so that distance is too long if a like site lies nearer. By the forces that set off that motion, the phonons' mean energy is 28 meV, and so the Huang–Rhys factor is 33. That makes the band 0.38 eV wide at half its height in the cold, and 0.54 eV at 300 K. The two states' parabolas cross 1.5 eV up, which is the classical barrier to capture without light. Any error in HSE06's gap passes into these energies. This capture is at the level (−1/−2), 3.28 eV above the valence-band top and 1.02 eV below the conduction-band bottom. That isn't among the levels above, since the state at a charge of −1 misses being stable by 0.30 eV where it comes nearest. In that state, with one unpaired electron and 69% of the atoms' spin on two P and one S, its nearest P (at first 2.02 Å away) moves about 0.4 Å inwards.", "At a charge of −2, but for the move of the conduction-band bottom to HSE06's, electrons are bound hardly more deeply than in the perfect crystal, if at all, and may lie on the host. So that charge isn't counted. Whether a charge more negative than 0 is stable isn't known, since that turns on an energy that this method can't give.", "These numbers aren't settled, and are only for information. With the Fermi level at the valence-band top, the formation energy came out at 4.46 eV at a charge of −1 and 7.74 eV at −2. Counted from the valence-band top, the runs put the level (0/−2) at 3.58 eV.", "With the Fermi level less than 0.31 eV above the valence-band top its energy is below zero, so it would form until it had pushed the Fermi level back.", "The level (+2/+1) lies inside r²SCAN's own valence band, and would leave the gap if it moved with that edge to HSE06's. By this method, the last hole at a charge of +2 is bound hardly more deeply, if at all, than one that traps itself in the perfect crystal, which gains perhaps 0.21 eV with its self-interaction avoided. So it may belong or pass to the host, and that charge may not be stable. Only the nearest neighbours are listed, so longer bonds may be left out. HSE06 often makes so wide a gap too narrow, by a few tenths of an eV or, in the widest, by over 2 eV, so levels may lie further from one edge or both than is given, and one just inside the true gap may be missed. The edges' error also passes into the formation energies of charged states, and of those with a shallow or localised carrier."]}, "run_times": {"this_property": ["Our DFT code, r²SCAN single point (20 atoms, 24 k-points): 14 s on 4 vCPUs (AMD EPYC).", "Our DFT code, r²SCAN single point (20 atoms, 72 k-points): 11 s on 16 vCPUs (AMD EPYC).", "Our DFT code, r²SCAN single point with band energies, 2 runs (20 atoms, 24 k-points): 9 s (bands at 31 k-points) and 14 s (bands at 52 k-points) on 16 vCPUs (AMD EPYC).", "Our DFT code, r²SCAN single point with band energies (20 atoms, 36 k-points, bands at 4 k-points): 16 s on 4 vCPUs (AMD EPYC).", "Our DFT code, HSE06 single point with band energies (20 atoms, 12 k-points, bands at 5 k-points): 3.0 min on 16 vCPUs (AMD EPYC).", "Our DFT code, r²SCAN DFPT Γ-point phonons, permittivity and Born charges with their ground state (20 atoms, 24 k-points, further k-points of its own for the field's response): 62 s on 16 vCPUs (AMD EPYC).", "pydefect, finite-size charge corrections, 14 runs: 2 to 4 s each on 4 vCPUs (AMD EPYC), summing to 34 s.", "Its runs, timed or not, include those on the perfect crystal, and any on an element, but not those behind its hull of competing phases."]}}